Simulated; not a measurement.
{"material": "YS on AlN(0001)", "family": "contacts to nitride semiconductors", "design": {"semiconductor": "AlN", "face": "(0001)", "contact": "YS"}, "name": "YS on AlN(0001)", "semiconductor": "AlN", "semiconductor_face": "(0001)", "contact": "YS", "contact_structure": "relaxed from COD 1539528", "contact_space_group": "Fm-3m", "spin": "none, so any magnetic order is left out", "terminating_element": null, "segregated_element": null, "method": "Periodic cells of alternating semiconductor and contact, each with two interfaces and its own orientation of the contact, which takes the strain. The learned potential PET-MAD chose each cell's endings and arrangement. Our DFT code then relaxed all but the semiconductor's middle in r²SCAN (PAW, 480 eV). A barrier joins r²SCAN's Fermi level to the bulk's HSE06 band edges through the electrostatic potential in that middle, with spin–orbit coupling in the valence edge. It is the named face's, and the interface energy is the mean of that face's and the opposite one's. The interface energy is against the bulk semiconductor and the strained contact, whose strain energy is the learned potential's, at the chemical potentials given, which are in the middle of any range that is left free, and against the pure element for any added atoms. That with no reservoir has each cell at the potentials that favour it least, of those that the two crystals allow. A relaxation has settled once its forces are under 0.12 eV/Å and the next step promises under 0.03 eV, or once they are under 0.35 eV/Å and two steps have gained under 0.03 eV.", "check_against_measurements": {"summary": "This method failed its comparison with measurements on such contacts. Against published electron barriers of 13 contacts on GaN and AlN, it was 1.16 eV off (root mean square), though studies of n-type and p-type layers differ by more than that among themselves. Within one study, the difference between two contacts was 1.00 eV off, which is worse than the 0.42 eV of predicting none. AlGaN₂, BN, most compounds and interface energies are unchecked. That comparison came before the search was made to favour stoichiometric faces, and a rerun of most of its cases was still worse than predicting none. The calculated gaps of GaN and AlN are 3.15 and 5.61 eV, against a measured 3.43 (Liu et al., MRS Proceedings) and 6.02 (Physical Review B 82, 075208, 2010). So these values are this method's, and aren't known to be a real contact's.", "properties": {}}, "notes": ["on this polar face the barrier is rough, as the potential's slope in the semiconductor's middle is followed in a straight line to the face", "every interface is clean and at 0 K; the search lets the outer 3 to 4 Å of each crystal mix, which for a reactive metal can take up most or all of the contact, as that may be only 11 Å thick", "the search is short and can miss the lowest arrangement, and the barriers have no image lowering or band bending", "the k-mesh is shifted to leave out the zone's centre, so states at a band's very edge aren't sampled; a negative barrier means that the Fermi level lies in the band, and its size is rough", "VASP supplied the band edges' small steps from the k-mesh to the true extrema, and the spin–orbit shift", "in choosing the cells, any more or less N than a stoichiometric face has was priced at whichever end of the semiconductor's range of chemical potentials favours it least", "the search could add or remove outer atoms, so the element that meets the contact needn't be the one that usually ends this face"], "electron_barrier_eV": 1.76, "hole_barrier_eV": 3.85, "hse06_band_gap_eV": 5.61, "interface_energy_J_per_m2": 0.73, "interface_energy_with_no_reservoir_J_per_m2": 1.81, "values_are": "means over the cells", "cells_without_a_result": 0, "barrier_standard_error_eV": 0.39, "barrier_standard_error_is": "from these cells' scatter", "chemical_potentials_against_the_elements_eV": {"Al": -1.63, "N": -1.63, "Y": -2.28, "S": -2.28}, "cells": [{"contact_face": "(100)", "contact_strains_percent": [1.2, -2.6], "area_angstrom2": 75.2, "formula": "Al81N81S25Y21", "electron_barrier_eV": 1.36, "hole_barrier_eV": 4.25, "interface_energy_J_per_m2": 1.12, "rough_electron_barrier_at_the_opposite_face_eV": 2.42, "k_mesh": [6, 2, 1], "largest_force_eV_per_angstrom": 0.092, "relaxation_settled": true, "thickest_mixed_layer_angstrom": 0.0, "contact_atoms": 46, "contact_atoms_over_3.6_angstrom_from_the_semiconductors": 30, "structure_from_the_learned_potential": {"lattice_angstrom": [[0.0, 5.38, 0.0], [-13.977, -2.69, 0.0], [-2.136, -0.028, 36.478]], "species": ["S", "S", "S", "S", "S", "Y", "Y", "Y", "Y", "Y", "S", "S", "S", "S", "S", "Y", "Y", "Y", "Y", "Y", "N", "N", "N", "N", "N", "N", "N", "N", "N", "Al", "Al", "Al", "Al", "Al", "Al", "Al", "Al", "Al", "N", "N", "N", "N", "N", "N", "N", "N", "N", "Al", "Al", "Al", "Al", "Al", "Al", "Al", "Al", "Al", "N", "N", "N", "N", "N", "N", "N", "N", "N", "Al", "Al", "Al", "Al", "Al", "Al", "Al", "Al", "Al", "N", "N", "N", "N", "N", "N", "N", "N", "N", "Al", "Al", "Al", "Al", "Al", "Al", "Al", "Al", "Al", "N", "N", "N", "N", "N", "N", "N", "N", "N", "Al", "Al", "Al", "Al", "Al", "Al", "Al", "Al", "Al", "N", "N", "N", "N", "N", "N", "N", "N", "N", "Al", "Al", "Al", "Al", "Al", "Al", "Al", "Al", "Al", "N", "N", "N", "N", "N", "N", "N", "N", "N", "Al", "Al", "Al", "Al", "Al", "Al", "Al", "Al", "Al", "N", "N", "N", "N", "N", "N", "N", "N", "N", "Al", "Al", "Al", "Al", "Al", "Al", "Al", "Al", "Al", "N", "N", "N", "N", "N", "N", "N", "N", "N", "Al", "Al", "Al", "Al", "Al", "Al", "Al", "Al", "Al", "S", "S", "S", "S", "S", "Y", "Y", "Y", "Y", "Y", "S", "S", "S", "S", "Y", "S", "Y", "Y", "Y", "Y", "Y", "S", "S", "S", "S", "S"], "cartesian_positions_angstrom": [[-10.605, 1.15, -15.83], [-5.033, 1.148, -15.923], [-2.246, 3.845, -15.818], [-13.407, -1.534, -15.73], [-7.811, 3.844, -15.897], [-10.605, -1.54, -15.923], [-5.028, 3.837, -15.971], [-2.242, 1.154, -15.907], [-13.411, 1.156, -15.843], [-7.819, 1.153, -15.937], [-10.59, -1.588, -13.194], [-5.052, 3.799, -13.228], [-2.205, 1.149, -13.179], [-13.457, 1.158, -13.14], [-7.806, 1.172, -13.208], [-7.822, 3.85, -12.312], [-13.335, -1.545, -12.253], [-2.328, 3.819, -12.227], [-4.96, 1.068, -12.12], [-10.664, 1.054, -12.092], [-12.398, -0.067, -10.401], [-3.135, -0.082, -10.396], [-9.322, 0.007, -10.375], [-6.212, 0.022, -10.365], [-4.647, 2.563, -10.335], [-10.879, 2.556, -10.311], [-1.548, 2.779, -10.293], [-0.01, 0.101, -10.282], [-7.764, 2.803, -10.263], [-10.861, -0.992, -9.728], [-4.676, 4.394, -9.728], [-3.068, 1.744, -9.7], [-12.469, 1.756, -9.689], [-9.269, 1.81, -9.64], [-6.258, 1.82, -9.636], [-1.529, 4.559, -9.6], [-0.02, 1.876, -9.594], [-7.764, -0.803, -9.584], [-10.865, -0.913, -7.817], [-4.666, 4.465, -7.818], [-3.092, 1.776, -7.802], [-12.44, 1.778, -7.794], [-9.305, 1.789, -7.768], [-6.22, 1.792, -7.767], [-1.554, 4.5, -7.745], [-13.976, -0.877, -7.741], [-7.765, -0.874, -7.735], [-10.878, 2.68, -7.191], [-4.65, 2.68, -7.188], [-3.124, -0.005, -7.171], [-12.406, -0.004, -7.167], [-9.334, -0.002, -7.158], [-6.195, -0.001, -7.158], [-1.563, 2.695, -7.155], [-13.969, -2.684, -7.154], [-7.764, 2.696, -7.149], [-12.417, -0.002, -5.28], [-9.324, -0.002, -5.274], [-10.873, 2.688, -5.294], [-6.206, -0.002, -5.275], [-7.765, 2.69, -5.27], [-3.113, -0.002, -5.283], [-4.656, 2.688, -5.293], [0.003, 0.0, -5.273], [-1.558, 2.69, -5.273], [0.001, 1.795, -4.676], [-10.872, -0.902, -4.673], [-12.421, 1.792, -4.676], [-7.765, -0.895, -4.675], [-9.322, 1.793, -4.676], [-4.658, 4.478, -4.674], [-6.208, 1.794, -4.676], [-1.556, 4.485, -4.677], [-3.109, 1.791, -4.675], [0.0, 1.793, -2.781], [-10.871, -0.897, -2.781], [-12.424, 1.793, -2.781], [-7.765, -0.897, -2.781], [-9.318, 1.793, -2.781], [-4.659, 4.483, -2.781], [-6.212, 1.793, -2.781], [-1.553, 4.483, -2.781], [-3.106, 1.793, -2.781], [-12.424, 0.0, -2.193], [-9.318, 0.0, -2.193], [-10.871, 2.69, -2.193], [-6.212, 0.0, -2.193], [-7.765, 2.69, -2.193], [-3.106, 0.0, -2.193], [-4.659, 2.69, -2.193], [0.0, 0.0, -2.193], [-1.553, 2.69, -2.193], [-12.424, 0.0, -0.294], [-9.318, 0.0, -0.294], [-10.871, 2.69, -0.294], [-6.212, 0.0, -0.294], [-7.765, 2.69, -0.294], [-3.106, 0.0, -0.294], [-4.659, 2.69, -0.294], [0.0, 0.0, -0.294], [-1.553, 2.69, -0.294], [0.0, 1.793, 0.294], [-10.871, -0.897, 0.294], [-12.424, 1.793, 0.294], [-7.765, -0.897, 0.294], [-9.318, 1.793, 0.294], [-4.659, 4.483, 0.294], [-6.212, 1.793, 0.294], [-1.553, 4.483, 0.294], [-3.106, 1.793, 0.294], [0.0, 1.793, 2.193], [-10.871, -0.897, 2.193], [-12.424, 1.793, 2.193], [-7.765, -0.897, 2.193], [-9.318, 1.793, 2.193], [-4.659, 4.483, 2.193], [-6.212, 1.793, 2.193], [-1.553, 4.483, 2.193], [-3.106, 1.793, 2.193], [-12.424, 0.0, 2.781], [-9.318, 0.0, 2.781], [-10.871, 2.69, 2.781], [-6.212, 0.0, 2.781], [-7.765, 2.69, 2.781], [-3.106, 0.0, 2.781], [-4.659, 2.69, 2.781], [0.0, 0.0, 2.781], [-1.553, 2.69, 2.781], [-12.428, -0.0, 4.697], [-9.315, 0.004, 4.694], [-10.871, 2.697, 4.686], [-6.212, 0.007, 4.685], [-7.769, 2.694, 4.694], [-3.102, -0.003, 4.704], [-4.656, 2.69, 4.697], [-0.004, -0.003, 4.703], [-1.553, 2.677, 4.708], [0.006, 1.788, 5.267], [-10.866, -0.892, 5.252], [-12.415, 1.797, 5.248], [-7.759, -0.892, 5.255], [-9.324, 1.798, 5.255], [-4.669, 4.488, 5.248], [-6.217, 1.798, 5.251], [-1.553, 4.469, 5.257], [-3.113, 1.788, 5.267], [-4.678, -0.878, 7.161], [-12.403, 1.811, 7.161], [-6.221, 1.815, 7.167], [-10.861, -0.875, 7.168], [-7.742, -0.889, 7.178], [-9.34, 1.801, 7.178], [-1.552, 4.435, 7.194], [-13.957, -0.913, 7.221], [-3.125, 1.779, 7.222], [-3.115, -0.043, 7.713], [-13.966, 2.645, 7.716], [-1.552, 2.637, 7.732], [-9.296, 0.001, 7.714], [-7.785, 2.69, 7.714], [-12.393, 0.036, 7.723], [-4.692, 2.728, 7.722], [-10.873, 2.73, 7.745], [-6.21, 0.041, 7.745], [-3.102, -0.091, 9.635], [-13.976, 2.594, 9.639], [-7.836, 2.667, 9.633], [-9.245, -0.021, 9.634], [-12.392, 0.094, 9.66], [-4.693, 2.789, 9.66], [-6.209, 0.12, 9.699], [-1.553, 2.537, 9.76], [-10.875, 2.81, 9.7], [-3.242, 1.718, 10.083], [-13.843, -0.976, 10.092], [-1.552, 4.374, 10.168], [-9.385, 1.767, 10.188], [-7.699, -0.925, 10.188], [-10.844, -0.756, 10.276], [-4.718, -0.805, 10.341], [-6.238, 1.933, 10.286], [-12.36, 1.877, 10.348], [-10.494, 0.91, 12.114], [-4.194, 0.973, 12.201], [-6.625, 3.595, 12.122], [-12.929, -1.71, 12.214], [-1.573, 3.99, 12.488], [-1.572, 1.312, 12.685], [-7.105, 3.769, 14.8], [-10.024, 1.081, 14.807], [-4.396, 1.12, 15.036], [-12.732, -1.569, 15.036], [-9.925, -1.61, 14.941], [-7.205, 1.078, 14.929], [-12.76, 1.123, 15.062], [-4.368, 3.812, 15.064], [-1.576, 3.898, 15.213], [-1.577, 1.203, 15.242], [-12.76, 1.123, 17.842], [-9.967, -1.581, 17.769], [-4.36, 3.815, 17.847], [-1.572, 1.136, 17.924], [-7.156, 1.107, 17.757], [-9.952, 1.11, 17.704], [-7.171, 3.798, 17.69], [-1.572, 3.827, 17.924], [-12.74, -1.565, 17.804], [-4.381, 1.127, 17.81]]}, "structure_relaxed_in_r2scan": {"lattice_angstrom": [[0.0, 5.38, 0.0], [-13.977, -2.69, 0.0], [-2.136, -0.073, 36.434]], "species": ["S", "S", "S", "S", "S", "Y", "Y", "Y", "Y", "Y", "S", "S", "S", "S", "S", "Y", "Y", "Y", "Y", "Y", "N", "N", "N", "N", "N", "N", "N", "N", "N", "Al", "Al", "Al", "Al", "Al", "Al", "Al", "Al", "Al", "N", "N", "N", "N", "N", "N", "N", "N", "N", "Al", "Al", "Al", "Al", "Al", "Al", "Al", "Al", "Al", "N", "N", "N", "N", "N", "N", "N", "N", "N", "Al", "Al", "Al", "Al", "Al", "Al", "Al", "Al", "Al", "N", "N", "N", "N", "N", "N", "N", "N", "N", "Al", "Al", "Al", "Al", "Al", "Al", "Al", "Al", "Al", "N", "N", "N", "N", "N", "N", "N", "N", "N", "Al", "Al", "Al", "Al", "Al", "Al", "Al", "Al", "Al", "N", "N", "N", "N", "N", "N", "N", "N", "N", "Al", "Al", "Al", "Al", "Al", "Al", "Al", "Al", "Al", "N", "N", "N", "N", "N", "N", "N", "N", "N", "Al", "Al", "Al", "Al", "Al", "Al", "Al", "Al", "Al", "N", "N", "N", "N", "N", "N", "N", "N", "N", "Al", "Al", "Al", "Al", "Al", "Al", "Al", "Al", "Al", "N", "N", "N", "N", "N", "N", "N", "N", "N", "Al", "Al", "Al", "Al", "Al", "Al", "Al", "Al", "Al", "S", "S", "S", "S", "S", "Y", "Y", "Y", "Y", "Y", "S", "S", "S", "S", "Y", "S", "Y", "Y", "Y", "Y", "Y", "S", "S", "S", "S", "S"], "cartesian_positions_angstrom": [[-10.608, 1.155, -15.716], [-5.031, 1.154, -15.801], [-2.238, 3.848, -15.701], [-13.408, -1.523, -15.686], [-7.811, 3.841, -15.778], [-10.586, -1.533, -15.869], [-5.029, 3.844, -15.927], [-2.259, 1.158, -15.861], [-13.408, 1.168, -15.786], [-7.812, 1.15, -15.904], [-10.599, -1.59, -13.125], [-5.044, 3.798, -13.158], [-2.213, 1.152, -13.119], [-13.44, 1.164, -13.083], [-7.805, 1.168, -13.145], [-7.819, 3.836, -12.342], [-13.353, -1.545, -12.274], [-2.309, 3.822, -12.263], [-4.973, 1.073, -12.154], [-10.648, 1.063, -12.131], [-12.402, -0.061, -10.345], [-3.129, -0.074, -10.345], [-9.325, 0.01, -10.324], [-6.208, 0.022, -10.316], [-4.65, 2.573, -10.287], [-10.876, 2.567, -10.264], [-1.549, 2.776, -10.258], [-0.002, 0.097, -10.243], [-7.764, 2.799, -10.232], [-10.86, -0.984, -9.73], [-4.674, 4.4, -9.732], [-3.069, 1.75, -9.707], [-12.463, 1.76, -9.692], [-9.272, 1.809, -9.644], [-6.255, 1.818, -9.64], [-1.53, 4.554, -9.607], [-0.019, 1.872, -9.596], [-7.764, -0.808, -9.592], [-10.867, -0.912, -7.789], [-4.665, 4.467, -7.792], [-3.092, 1.777, -7.779], [-12.44, 1.779, -7.769], [-9.305, 1.789, -7.745], [-6.221, 1.792, -7.745], [-1.554, 4.499, -7.728], [-13.976, -0.878, -7.721], [-7.765, -0.876, -7.719], [-10.877, 2.68, -7.199], [-4.65, 2.681, -7.198], [-3.122, -0.004, -7.179], [-12.407, -0.003, -7.173], [-9.333, -0.002, -7.166], [-6.197, -0.001, -7.167], [-1.563, 2.696, -7.164], [-13.97, -2.684, -7.163], [-7.765, 2.697, -7.159], [-12.417, -0.002, -5.267], [-9.324, -0.001, -5.264], [-10.873, 2.687, -5.281], [-6.206, -0.0, -5.264], [-7.764, 2.692, -5.26], [-3.113, -0.001, -5.271], [-4.655, 2.688, -5.281], [0.003, 0.002, -5.261], [-1.558, 2.692, -5.262], [0.001, 1.797, -4.686], [-10.871, -0.903, -4.683], [-12.421, 1.792, -4.685], [-7.765, -0.893, -4.684], [-9.321, 1.794, -4.686], [-4.658, 4.478, -4.684], [-6.208, 1.794, -4.686], [-1.555, 4.486, -4.686], [-3.108, 1.791, -4.685], [0.0, 1.793, -2.781], [-10.871, -0.897, -2.781], [-12.424, 1.793, -2.781], [-7.765, -0.897, -2.781], [-9.318, 1.793, -2.781], [-4.659, 4.483, -2.781], [-6.212, 1.793, -2.781], [-1.553, 4.483, -2.781], [-3.106, 1.793, -2.781], [-12.424, 0.0, -2.193], [-9.318, 0.0, -2.193], [-10.871, 2.69, -2.193], [-6.212, 0.0, -2.193], [-7.765, 2.69, -2.193], [-3.106, 0.0, -2.193], [-4.659, 2.69, -2.193], [0.0, 0.0, -2.193], [-1.553, 2.69, -2.193], [-12.424, 0.0, -0.294], [-9.318, 0.0, -0.294], [-10.871, 2.69, -0.294], [-6.212, 0.0, -0.294], [-7.765, 2.69, -0.294], [-3.106, 0.0, -0.294], [-4.659, 2.69, -0.294], [0.0, 0.0, -0.294], [-1.553, 2.69, -0.294], [0.0, 1.793, 0.294], [-10.871, -0.897, 0.294], [-12.424, 1.793, 0.294], [-7.765, -0.897, 0.294], [-9.318, 1.793, 0.294], [-4.659, 4.483, 0.294], [-6.212, 1.793, 0.294], [-1.553, 4.483, 0.294], [-3.106, 1.793, 0.294], [0.0, 1.793, 2.193], [-10.871, -0.897, 2.193], [-12.424, 1.793, 2.193], [-7.765, -0.897, 2.193], [-9.318, 1.793, 2.193], [-4.659, 4.483, 2.193], [-6.212, 1.793, 2.193], [-1.553, 4.483, 2.193], [-3.106, 1.793, 2.193], [-12.424, 0.0, 2.781], [-9.318, 0.0, 2.781], [-10.871, 2.69, 2.781], [-6.212, 0.0, 2.781], [-7.765, 2.69, 2.781], [-3.106, 0.0, 2.781], [-4.659, 2.69, 2.781], [0.0, 0.0, 2.781], [-1.553, 2.69, 2.781], [-12.426, 0.003, 4.687], [-9.314, 0.006, 4.686], [-10.87, 2.699, 4.677], [-6.213, 0.009, 4.677], [-7.769, 2.696, 4.686], [-3.103, -0.001, 4.693], [-4.657, 2.693, 4.687], [-0.004, -0.002, 4.692], [-1.553, 2.679, 4.695], [0.006, 1.79, 5.275], [-10.868, -0.889, 5.263], [-12.415, 1.8, 5.259], [-7.758, -0.89, 5.267], [-9.325, 1.8, 5.267], [-4.669, 4.49, 5.259], [-6.216, 1.801, 5.263], [-1.553, 4.471, 5.266], [-3.113, 1.791, 5.275], [-4.679, -0.876, 7.154], [-12.406, 1.813, 7.154], [-6.218, 1.817, 7.161], [-10.866, -0.873, 7.161], [-7.744, -0.888, 7.171], [-9.341, 1.802, 7.171], [-1.553, 4.444, 7.179], [-13.961, -0.908, 7.2], [-3.124, 1.782, 7.201], [-3.117, -0.037, 7.743], [-13.967, 2.652, 7.745], [-1.554, 2.642, 7.763], [-9.299, -0.001, 7.744], [-7.785, 2.688, 7.744], [-12.399, 0.04, 7.754], [-4.686, 2.731, 7.755], [-10.876, 2.734, 7.778], [-6.209, 0.044, 7.778], [-3.104, -0.079, 9.634], [-13.978, 2.608, 9.637], [-7.829, 2.666, 9.634], [-9.254, -0.023, 9.635], [-12.401, 0.097, 9.657], [-4.684, 2.79, 9.658], [-6.212, 0.119, 9.693], [-1.553, 2.543, 9.73], [-10.872, 2.809, 9.695], [-3.239, 1.724, 10.134], [-13.846, -0.969, 10.138], [-1.554, 4.382, 10.194], [-9.382, 1.767, 10.218], [-7.701, -0.924, 10.218], [-10.858, -0.757, 10.332], [-4.723, -0.806, 10.402], [-6.226, 1.932, 10.34], [-12.359, 1.879, 10.407], [-10.484, 0.907, 12.112], [-4.223, 0.947, 12.192], [-6.621, 3.595, 12.117], [-12.885, -1.736, 12.2], [-1.569, 3.94, 12.465], [-1.564, 1.268, 12.728], [-7.122, 3.752, 14.928], [-9.994, 1.058, 14.932], [-4.395, 1.092, 15.077], [-12.717, -1.599, 15.078], [-9.934, -1.632, 14.943], [-7.182, 1.061, 14.937], [-12.758, 1.092, 15.078], [-4.356, 3.783, 15.082], [-1.57, 3.851, 15.192], [-1.569, 1.154, 15.27], [-12.727, 1.081, 17.879], [-9.941, -1.61, 17.787], [-4.389, 3.78, 17.883], [-1.57, 1.099, 17.916], [-7.173, 1.068, 17.781], [-9.949, 1.079, 17.737], [-7.166, 3.76, 17.728], [-1.569, 3.79, 17.923], [-12.734, -1.608, 17.828], [-4.382, 1.089, 17.83]]}}, {"contact_face": "(100)", "contact_strains_percent": [-2.6, -6.3], "area_angstrom2": 41.8, "formula": "Al44N45S15Y13", "electron_barrier_eV": 2.15, "hole_barrier_eV": 3.46, "interface_energy_J_per_m2": 0.33, "rough_electron_barrier_at_the_opposite_face_eV": 2.2, "k_mesh": [6, 4, 1], "largest_force_eV_per_angstrom": 0.067, "relaxation_settled": true, "thickest_mixed_layer_angstrom": 0.0, "contact_atoms": 28, "contact_atoms_over_3.6_angstrom_from_the_semiconductors": 18, "structure_from_the_learned_potential": {"lattice_angstrom": [[0.0, 5.38, 0.0], [-7.765, -2.69, 0.0], [-0.511, -0.768, 36.928]], "species": ["S", "S", "S", "Y", "Y", "Y", "S", "S", "S", "Y", "Y", "Y", "N", "N", "N", "N", "N", "Al", "Al", "Al", "Al", "Al", "N", "N", "N", "N", "N", "Al", "Al", "Al", "Al", "Al", "N", "N", "N", "N", "N", "Al", "Al", "Al", "Al", "Al", "N", "N", "N", "N", "N", "Al", "Al", "Al", "Al", "Al", "N", "N", "N", "N", "N", "Al", "Al", "Al", "Al", "Al", "N", "N", "N", "N", "N", "Al", "Al", "Al", "Al", "Al", "N", "N", "N", "N", "N", "Al", "Al", "Al", "Al", "Al", "N", "N", "N", "N", "N", "Al", "Al", "Al", "Al", "Al", "N", "N", "N", "N", "N", "Al", "Al", "Al", "Al", "Y", "S", "S", "S", "Y", "Y", "Y", "S", "S", "S", "Y", "Y", "Y", "S", "S", "S"], "cartesian_positions_angstrom": [[-4.67, 1.174, -15.967], [-2.083, 3.865, -15.972], [-7.258, -1.515, -15.947], [-4.67, -1.515, -16.075], [-2.084, 1.175, -16.026], [-7.258, 1.174, -16.03], [-4.669, -1.58, -13.304], [-2.068, 1.164, -13.244], [-7.275, 1.165, -13.246], [-7.209, -1.538, -12.281], [-2.132, 3.84, -12.273], [-4.67, 1.051, -12.121], [-3.124, -0.053, -10.409], [-6.196, -0.05, -10.41], [-4.659, 2.556, -10.342], [-1.538, 2.785, -10.29], [-0.018, 0.098, -10.29], [-4.66, -0.996, -9.73], [-3.055, 1.767, -9.682], [-6.265, 1.769, -9.682], [-1.538, 4.569, -9.594], [-0.016, 1.88, -9.595], [-4.66, -0.916, -7.826], [-3.092, 1.78, -7.799], [-6.225, 1.781, -7.8], [-1.555, 4.502, -7.744], [-7.763, -0.878, -7.745], [-4.659, 2.677, -7.195], [-3.124, -0.005, -7.165], [-6.194, -0.004, -7.164], [-1.561, 2.697, -7.149], [-7.757, -2.682, -7.149], [-6.205, -0.002, -5.282], [-3.113, -0.002, -5.282], [-4.659, 2.687, -5.3], [0.004, 0.0, -5.272], [-1.557, 2.69, -5.272], [0.002, 1.796, -4.673], [-4.659, -0.903, -4.673], [-6.208, 1.792, -4.674], [-1.555, 4.485, -4.673], [-3.111, 1.792, -4.674], [0.0, 1.793, -2.781], [-4.659, -0.897, -2.781], [-6.212, 1.793, -2.781], [-1.553, 4.483, -2.781], [-3.106, 1.793, -2.781], [-6.212, 0.0, -2.193], [-3.106, 0.0, -2.193], [-4.659, 2.69, -2.193], [0.0, 0.0, -2.193], [-1.553, 2.69, -2.193], [-6.212, 0.0, -0.294], [-3.106, 0.0, -0.294], [-4.659, 2.69, -0.294], [0.0, 0.0, -0.294], [-1.553, 2.69, -0.294], [0.0, 1.793, 0.294], [-4.659, -0.897, 0.294], [-6.212, 1.793, 0.294], [-1.553, 4.483, 0.294], [-3.106, 1.793, 0.294], [0.0, 1.793, 2.193], [-4.659, -0.897, 2.193], [-6.212, 1.793, 2.193], [-1.553, 4.483, 2.193], [-3.106, 1.793, 2.193], [-6.212, 0.0, 2.781], [-3.106, 0.0, 2.781], [-4.659, 2.69, 2.781], [0.0, 0.0, 2.781], [-1.553, 2.69, 2.781], [-6.212, 0.001, 4.684], [-3.109, 0.009, 4.7], [-4.656, 2.686, 4.713], [0.006, 0.0, 4.678], [-1.557, 2.684, 4.71], [0.01, 1.785, 5.254], [-4.665, -0.89, 5.248], [-6.222, 1.787, 5.257], [-1.546, 4.492, 5.236], [-3.108, 1.793, 5.282], [-1.536, 4.503, 7.128], [-7.737, -0.906, 7.169], [-3.112, 1.798, 7.283], [-6.235, 1.778, 7.181], [-4.669, -0.889, 7.166], [-1.491, 2.738, 7.677], [-4.724, 2.716, 7.693], [-6.208, -0.001, 7.753], [-0.014, 5.376, 7.772], [-3.088, -0.067, 7.723], [-1.52, 2.684, 9.56], [-7.693, -2.671, 9.669], [-3.141, 0.0, 9.63], [-4.669, 2.716, 9.664], [-6.215, -0.008, 9.743], [-3.091, 1.798, 9.647], [-0.034, 1.771, 10.144], [-6.187, 1.801, 10.23], [-4.638, -0.881, 10.232], [-1.53, 4.443, 10.964], [-1.122, 1.76, 12.386], [-6.557, 1.776, 12.505], [-3.939, -0.966, 12.471], [0.015, 3.085, 14.479], [-5.21, 3.094, 14.466], [-2.591, 0.441, 14.405], [-0.032, 5.779, 15.39], [-2.596, 3.106, 15.322], [-5.159, 0.41, 15.372], [-0.007, 5.784, 18.186], [-5.182, 0.406, 18.171], [-2.594, 3.096, 18.154], [-5.183, 3.097, 18.02], [-2.594, 0.407, 18.061], [-0.007, 3.095, 18.051]]}, "structure_relaxed_in_r2scan": {"lattice_angstrom": [[0.0, 5.38, 0.0], [-7.765, -2.69, 0.0], [-0.752, -0.828, 36.693]], "species": ["S", "S", "S", "Y", "Y", "Y", "S", "S", "S", "Y", "Y", "Y", "N", "N", "N", "N", "N", "Al", "Al", "Al", "Al", "Al", "N", "N", "N", "N", "N", "Al", "Al", "Al", "Al", "Al", "N", "N", "N", "N", "N", "Al", "Al", "Al", "Al", "Al", "N", "N", "N", "N", "N", "Al", "Al", "Al", "Al", "Al", "N", "N", "N", "N", "N", "Al", "Al", "Al", "Al", "Al", "N", "N", "N", "N", "N", "Al", "Al", "Al", "Al", "Al", "N", "N", "N", "N", "N", "Al", "Al", "Al", "Al", "Al", "N", "N", "N", "N", "N", "Al", "Al", "Al", "Al", "Al", "N", "N", "N", "N", "N", "Al", "Al", "Al", "Al", "Y", "S", "S", "S", "Y", "Y", "Y", "S", "S", "S", "Y", "Y", "Y", "S", "S", "S"], "cartesian_positions_angstrom": [[-4.673, 1.168, -15.79], [-2.085, 3.86, -15.773], [-7.262, -1.518, -15.774], [-4.674, -1.522, -16.017], [-2.086, 1.17, -16.001], [-7.26, 1.172, -16.005], [-4.673, -1.579, -13.216], [-2.086, 1.164, -13.183], [-7.262, 1.167, -13.185], [-7.233, -1.546, -12.304], [-2.116, 3.832, -12.299], [-4.671, 1.062, -12.14], [-3.123, -0.046, -10.351], [-6.194, -0.043, -10.349], [-4.66, 2.558, -10.279], [-1.543, 2.786, -10.252], [-0.011, 0.1, -10.249], [-4.659, -0.993, -9.726], [-3.058, 1.769, -9.677], [-6.262, 1.772, -9.675], [-1.539, 4.566, -9.597], [-0.013, 1.88, -9.596], [-4.662, -0.914, -7.794], [-3.09, 1.779, -7.767], [-6.225, 1.783, -7.767], [-1.554, 4.505, -7.723], [-7.764, -0.877, -7.722], [-4.657, 2.677, -7.201], [-3.124, -0.006, -7.17], [-6.197, -0.003, -7.169], [-1.56, 2.701, -7.158], [-7.757, -2.681, -7.156], [-6.205, -0.002, -5.269], [-3.111, -0.0, -5.27], [-4.66, 2.687, -5.287], [0.003, 0.003, -5.261], [-1.557, 2.691, -5.263], [0.001, 1.798, -4.68], [-4.658, -0.903, -4.681], [-6.208, 1.792, -4.682], [-1.554, 4.486, -4.681], [-3.111, 1.793, -4.682], [0.0, 1.793, -2.781], [-4.659, -0.897, -2.781], [-6.212, 1.793, -2.781], [-1.553, 4.483, -2.781], [-3.106, 1.793, -2.781], [-6.212, 0.0, -2.193], [-3.106, 0.0, -2.193], [-4.659, 2.69, -2.193], [0.0, 0.0, -2.193], [-1.553, 2.69, -2.193], [-6.212, 0.0, -0.294], [-3.106, 0.0, -0.294], [-4.659, 2.69, -0.294], [0.0, 0.0, -0.294], [-1.553, 2.69, -0.294], [0.0, 1.793, 0.294], [-4.659, -0.897, 0.294], [-6.212, 1.793, 0.294], [-1.553, 4.483, 0.294], [-3.106, 1.793, 0.294], [0.0, 1.793, 2.193], [-4.659, -0.897, 2.193], [-6.212, 1.793, 2.193], [-1.553, 4.483, 2.193], [-3.106, 1.793, 2.193], [-6.212, 0.0, 2.781], [-3.106, 0.0, 2.781], [-4.659, 2.69, 2.781], [0.0, 0.0, 2.781], [-1.553, 2.69, 2.781], [-6.208, -0.001, 4.684], [-3.112, 0.001, 4.675], [-4.661, 2.691, 4.684], [0.007, -0.001, 4.677], [-1.554, 2.687, 4.683], [0.005, 1.79, 5.269], [-4.657, -0.899, 5.281], [-6.21, 1.79, 5.279], [-1.555, 4.492, 5.253], [-3.112, 1.79, 5.272], [-1.556, 4.505, 7.132], [-7.756, -0.898, 7.167], [-3.114, 1.794, 7.17], [-6.212, 1.78, 7.19], [-4.655, -0.909, 7.193], [-1.553, 2.723, 7.704], [-4.661, 2.679, 7.774], [-6.207, -0.013, 7.769], [-0.016, 5.367, 7.772], [-3.09, -0.005, 7.787], [-1.549, 2.69, 9.549], [-7.698, -2.675, 9.644], [-3.171, 0.034, 9.665], [-4.646, 2.677, 9.726], [-6.232, -0.024, 9.719], [-3.045, 1.792, 10.118], [-0.062, 1.766, 10.088], [-6.214, 1.784, 10.243], [-4.656, -0.891, 10.258], [-1.545, 4.449, 11.01], [-1.572, 1.683, 12.257], [-6.779, 1.711, 12.466], [-4.079, -1.028, 12.467], [-0.242, 3.021, 14.511], [-5.428, 3.032, 14.506], [-2.846, 0.355, 14.533], [-0.257, 5.726, 15.282], [-2.83, 3.027, 15.277], [-5.43, 0.342, 15.307], [-0.249, 5.722, 18.09], [-5.426, 0.34, 18.091], [-2.836, 3.03, 18.091], [-5.425, 3.031, 17.835], [-2.837, 0.34, 17.85], [-0.25, 3.032, 17.844]]}}], "notes_on_the_results": {"notes": ["the search could add or remove atoms at the chemical potentials given, as if from a reservoir, and the interface energy includes what that gained; had the two crystals been their only source, with pure elements left over, the same cells would give 1.81 J/m², or less if those elements reacted in turn"]}, "run_times": ["structure search with the learned potential PET-MAD, 4 runs (117 to 208 atoms): 766 to 1,021 s each on 16 vCPUs (AMD EPYC).", "r²SCAN relaxation in our DFT code, 2 runs (117 to 208 atoms): 229 to 320 s each on 16 vCPUs (AMD EPYC).", "r²SCAN single point in our DFT code (208 atoms): 371 s on 16 vCPUs (AMD EPYC).", "r²SCAN single point in our DFT code (117 atoms): 74 s on 16 vCPUs (AMD EPYC)."]}